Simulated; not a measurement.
{"material": "amorphous Ge₁₅Te₅₅S₂₄Se₆", "family": "selector and phase-change alloys", "design": {"base": "Te", "second": "Ge", "second_percent": 15, "third": "Se", "third_percent": 6, "fourth": "S", "fourth_percent": 24}, "nominal_atomic_percent": {"Ge": 15.0, "S": 24.0, "Se": 6.0, "Te": 55.0}, "method": "One cell of this glass, which learned potentials quenched from the melt and DFT then relaxed. One cell's values scatter about the glass's. The melts were cooled under a load, which was chosen to bring six trial glasses near their measured densities. So fast a quench leaves more disorder than a real glass has, and the composition may really crystallise or unmix. VASP then calculated the cells in r²SCAN+rVV10 at one k-point, without spin. A cell counts as relaxed if no force is over 0.15 eV/Å. A learned potential proposes how the ions follow a strain or a field, and directions in which it slides are pinned. That can leave one cell's modulus a fifth too high. The moduli are Voigt's averages, an upper bound. Neighbours are counted within 0.4 Å of the sum of their covalent radii but not across four-membered rings, and their means are over the atoms. The mean bond length averages each kind of bond's median. The formation energy is from the elements' crystals and molecules, whose runs had their own cutoff and k-meshes, with no correction. The electrons' responses are plain r²SCAN's. The spectrum is of independent electrons on a finer mesh, with the empty bands raised by HSE06's shift. Tauc's line is fitted where α is 100,000 to 400,000 per cm. The index is at 1550 nm, from that spectrum alone. The index leaves out the defects' absorption, below the Tauc gap or under 0.25 eV in r²SCAN. A nearly gapless cell's index can be a fifth from the others'.", "check_against_measurements": {"summary": "Against measurements on chalcogenide films and glasses, this method's mean error, and its root-mean-square error in a change, were: density 3% low and 4% (32 cases, and 1 with no value); Young's modulus 14% low and 20% (32 cases); index 7% high and 11% (18 cases); dielectric constant κ 4% high and 24% (8 cases, and 2 with no value); Tauc gap 22% low and 29% (27 cases). Over amorphous materials of all sorts, they were 1% high and 2% for 50 bond lengths, and 1% high and 13% for 53 coordination numbers. Between like materials the Tauc gap did no better than predicting no change. There were too few cases to judge dielectric constant κ. No formation energy or thermal conductivity was compared.", "properties": {"density": {"bar": "met", "least_change_taken_as_resolved": "10%"}, "Young's modulus": {"bar": "missed, with an error in a change of 20%, against a bar of 13% and 44% for predicting no change", "least_change_taken_as_resolved": "22%"}, "refractive index": {"bar": "missed, with an error in a change of 11%, against a bar of 3.5% and 22% for predicting no change", "least_change_taken_as_resolved": "13%"}, "mean bond length": {"bar": "missed, with an error in a change of 2.7% among films, against a bar of 2% and 22% for predicting no change", "least_change_taken_as_resolved": "4%"}, "mean coordination number": {"bar": "missed, with an error in a change of 13% (15% among films), against a bar of 10% and 69% for predicting no change", "least_change_taken_as_resolved": "17%"}}, "failed": {"Tauc gap, between like materials": "an error in a change of 29%, against a bar of 9% and 24% for predicting no change"}}, "caution": "Some of these results are doubtful; see the notes after them.", "atoms_in_the_cell": {"Ge": 15, "S": 24, "Se": 6, "Te": 55}, "density_g_per_cm3": 4.75, "youngs_modulus_gpa": 18.008, "mean_coordination": 2.38, "mean_bond_length_angstrom": 2.533, "formation_energy_ev_per_atom": -0.045, "bulk_modulus_gpa": 13.521, "shear_modulus_gpa": 7.045, "failures": [], "structure_from_the_learned_potential": {"cubic_cell_side_angstrom": 14.666, "positions_angstrom": {"Ge": [[11.664, 14.378, 1.87], [6.273, 13.092, 14.516], [11.923, 2.875, 5.285], [11.538, 3.135, 1.794], [9.042, 4.515, 11.464], [11.796, 2.791, 12.989], [2.301, 6.083, 10.899], [14.083, 5.365, 11.312], [4.48, 6.67, 13.687], [13.901, 5.585, 4.813], [12.979, 4.55, 8.064], [9.089, 13.615, 0.589], [5.863, 9.888, 13.812], [12.621, 0.757, 7.97], [7.812, 7.256, 12.75]], "S": [[11.076, 4.121, 6.978], [11.187, 13.197, 14.645], [0.612, 7.186, 11.876], [10.66, 3.068, 11.092], [3.095, 7.065, 9.06], [6.579, 6.053, 14.211], [3.218, 6.656, 0.795], [14.301, 6.001, 6.963], [4.671, 13.962, 1.092], [7.745, 14.61, 13.774], [9.732, 6.134, 12.842], [7.75, 11.889, 1.077], [3.87, 5.166, 12.169], [12.077, 0.726, 5.803], [4.662, 8.56, 12.438], [5.445, 11.879, 12.857], [11.804, 6.071, 4.134], [13.051, 1.469, 1.71], [12.46, 5.829, 9.853], [13.966, 3.362, 4.577], [10.334, 2.896, 3.704], [9.531, 0.168, 2.378], [10.249, 2.789, 14.638], [13.86, 2.548, 8.595]], "Se": [[8.178, 9.361, 13.717], [13.297, 4.608, 13.446], [1.146, 4.106, 10.29], [0.065, 9.482, 8.563], [4.817, 3.112, 0.627], [12.567, 12.995, 3.546]], "Te": [[12.075, 8.498, 13.368], [11.033, 12.251, 7.475], [2.455, 9.418, 9.37], [10.934, 14.017, 11.434], [0.101, 9.982, 6.033], [2.613, 12.514, 10.425], [5.985, 10.623, 9.085], [2.532, 3.776, 3.833], [2.08, 0.542, 10.306], [12.499, 9.327, 2.729], [5.093, 12.118, 5.075], [9.263, 7.561, 2.359], [5.488, 5.781, 6.234], [1.499, 1.174, 14.386], [4.691, 6.678, 3.731], [8.861, 8.884, 6.729], [10.464, 11.155, 3.37], [5.58, 1.317, 6.417], [2.2, 0.926, 3.653], [0.268, 11.942, 12.375], [5.065, 9.624, 6.265], [2.247, 3.727, 0.64], [1.028, 12.725, 6.209], [2.101, 12.242, 14.405], [6.874, 3.386, 12.348], [13.54, 10.374, 0.391], [8.364, 12.309, 6.337], [6.132, 14.427, 3.059], [2.641, 8.217, 4.956], [4.896, 9.897, 1.544], [6.854, 1.3, 10.57], [3.581, 1.156, 12.534], [7.685, 5.282, 2.6], [0.694, 6.959, 3.194], [8.057, 9.397, 3.979], [4.974, 13.097, 8.794], [1.55, 1.043, 6.318], [8.73, 5.746, 9.175], [12.188, 9.954, 11.045], [6.714, 2.961, 8.29], [6.687, 7.17, 10.365], [13.172, 0.709, 12.272], [9.64, 9.254, 10.173], [5.783, 2.62, 2.89], [12.305, 5.659, 1.799], [7.951, 4.739, 5.286], [2.361, 9.496, 0.568], [13.987, 13.344, 8.666], [10.222, 0.312, 8.922], [11.569, 9.512, 6.58], [3.261, 3.518, 6.575], [8.287, 11.607, 10.556], [8.144, 0.338, 5.627], [0.07, 12.788, 1.823], [2.525, 12.288, 3.755]]}}, "structure_relaxed_by_dft": {"cubic_cell_side_angstrom": 14.841, "positions_angstrom": {"Ge": [[11.843, 14.603, 1.906], [6.484, 13.289, 14.574], [12.095, 2.857, 5.388], [11.716, 3.19, 1.873], [9.088, 4.521, 11.609], [11.867, 2.81, 13.236], [2.28, 5.965, 11.023], [14.234, 5.267, 11.491], [4.547, 6.784, 13.743], [14.166, 5.451, 5.044], [13.097, 4.458, 8.244], [9.293, 13.816, 0.58], [5.971, 10.005, 13.982], [12.585, 0.737, 8.066], [7.902, 7.32, 12.916]], "S": [[11.233, 4.148, 7.042], [11.407, 13.41, 0.02], [0.603, 7.11, 11.984], [10.696, 3.004, 11.354], [3.007, 6.851, 9.081], [6.608, 6.183, 14.382], [3.282, 6.788, 0.675], [14.445, 5.924, 7.204], [4.86, 14.239, 0.944], [8.018, 14.739, 13.818], [9.781, 6.121, 13.029], [7.876, 12.129, 1.083], [4.026, 5.257, 12.198], [12.129, 0.692, 5.875], [4.782, 8.711, 12.556], [5.553, 12.008, 13.007], [12.196, 6.152, 4.203], [13.232, 1.534, 1.735], [12.561, 5.694, 10.065], [14.2, 3.233, 4.783], [10.521, 2.988, 3.782], [9.686, 0.214, 2.39], [10.367, 2.887, 0.092], [13.949, 2.439, 8.706]], "Se": [[8.284, 9.43, 13.922], [13.49, 4.547, 13.653], [1.121, 3.936, 10.564], [0.154, 9.484, 8.709], [4.585, 3.377, 0.394], [12.763, 13.256, 3.594]], "Te": [[12.343, 8.361, 13.271], [11.053, 12.309, 7.54], [2.586, 9.202, 9.385], [11.279, 14.057, 11.446], [14.74, 10.247, 6.269], [2.382, 12.419, 10.615], [6.63, 11.148, 9.035], [2.755, 4.244, 3.713], [2.097, 0.334, 10.465], [12.44, 9.507, 2.606], [5.191, 12.734, 4.857], [9.567, 7.542, 2.501], [5.627, 6.068, 6.33], [1.571, 1.011, 14.618], [5.155, 7.542, 4.008], [8.812, 9.031, 6.513], [10.648, 11.475, 3.406], [5.444, 0.51, 6.687], [2.191, 0.724, 3.792], [0.389, 11.895, 12.524], [4.209, 10.952, 6.783], [2.03, 3.66, 0.35], [0.619, 13.053, 6.459], [2.144, 12.202, 14.649], [6.933, 3.4, 12.496], [13.583, 10.206, 0.182], [8.588, 12.615, 6.086], [6.323, 0.179, 2.714], [3.066, 8.934, 5.219], [4.868, 10.046, 1.515], [6.755, 1.315, 10.733], [3.603, 0.941, 12.673], [7.696, 5.482, 2.701], [1.169, 6.562, 3.647], [8.278, 9.607, 3.809], [5.152, 13.376, 9.209], [2.232, 0.922, 6.593], [8.838, 5.758, 9.317], [12.348, 9.874, 10.982], [5.697, 2.744, 8.519], [6.828, 7.258, 10.509], [13.304, 0.783, 12.47], [9.742, 9.275, 10.317], [5.487, 2.892, 2.741], [12.628, 5.66, 1.878], [7.886, 4.701, 5.343], [2.413, 9.3, 0.482], [14.07, 13.557, 8.836], [10.223, 0.332, 9.103], [11.603, 9.647, 6.58], [3.477, 3.906, 6.388], [8.624, 11.731, 10.921], [8.284, 0.539, 5.888], [0.035, 12.762, 1.715], [2.413, 12.808, 3.567]]}}, "notes_on_the_results": {"known_limit": "A later test found that the cells of amorphous Ge₁₅Te₅₅S₂₄Se₆ have partly unmixed. On average, Te is 81% of the atoms in a cell's richer half and 33% in the other, where a random mix would give about 63% and 47%. The means over the cells may therefore depend on their size, and needn't be a uniform film's. "}, "run_times": ["melt and quench on a learned NEP in LAMMPS, and an anneal on PET-MAD-S 1.6, 6 runs (100 atoms): 748 to 1,138 s each on 4 vCPUs (AMD EPYC, Intel Xeon).", "r²SCAN+rVV10 relaxation in VASP, 6 runs (100 atoms): 879 to 3,517 s each on 16 vCPUs (AMD EPYC, Intel Xeon).", "r²SCAN response to a field in VASP (100 atoms): 2,191 s on 16 vCPUs (Intel Xeon).", "r²SCAN+rVV10 force constants in VASP (100 atoms): 539 s on 16 vCPUs (AMD EPYC).", "r²SCAN+rVV10 elastic constants in VASP, 5 runs (100 atoms): 1,152 to 2,115 s each on 16 vCPUs (AMD EPYC, Intel Xeon).", "HSE06 levels in VASP, 4 runs (100 atoms): 155 to 256 s each on 16 vCPUs (AMD EPYC, Intel Xeon).", "r²SCAN optical spectrum in VASP, 4 runs (100 atoms): 424 to 893 s each on 16 vCPUs (AMD EPYC, Intel Xeon).", "r²SCAN response to a field in VASP, with no result, 3 runs: 105 to 10,881 s each on 16 vCPUs (AMD EPYC, Intel Xeon).", "r²SCAN+rVV10 elastic constants in VASP, with no result: 380 s on 16 vCPUs (AMD EPYC)."]}